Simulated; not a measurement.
{"formula": "BaCaAu2P2", "space_group": "P-3m1", "property": "Bader charges", "method": {"name": "r²SCAN, with Bader's analysis of the density", "program": "our DFT code", "known_error": "In our tests on over 100 crystals, our DFT code's and VASP's mean charges of an element differed by 0.01 e in the median, and by about 0.3 e at most, in perchlorates, where our DFT code's match a calculation with all the electrons."}, "notes": ["A Bader charge is not an oxidation state: in a salt it's usually smaller, and in an alloy it also counts how the atoms share the space.", "Our own script averages the atoms' charges, and gives any maximum of the density on a bond between two like atoms of a non-metal or metalloid to those atoms.", "Electrons between the atoms, as in an electride, count as an atom's unless the density has a maximum there.", "The values leave out spin–orbit coupling."], "values": {"mean_charges_e": {"Ba": 1.36, "Ca": 1.48, "Au": -0.61, "P": -0.82}, "mean_basin_volumes_Å3": {"Ba": 25.7, "Ca": 13.3, "Au": 25.8, "P": 24.1}}, "structure": {"cell": {"a": 4.346, "c": 8.486}, "sites": [["Ba", "1a", 0, 0, 0], ["Ca", "1b", 0, 0, 0.5], ["Au", "2d", "1/3", "2/3", 0.2792], ["P", "2d", "1/3", "2/3", 0.7315]], "relaxed_in": "r²SCAN", "starting_structure": "a calculated one from the Open Quantum Materials Database"}, "ground_state": {"method": "r²SCAN", "program": "our DFT code", "energy_above_hull_meV_per_atom": 0, "magnetic_order": "none"}, "run_times": {"this_property": ["Our DFT code, r²SCAN single point with Bader charges (6 atoms, 882 k-points): 13 s on 4 vCPUs (AMD EPYC)."]}}